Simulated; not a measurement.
{"formula": "Ta4InSnC2", "space_group": "P-6m2", "property": "Mössbauer parameters", "of": {"nucleus": "119Sn"}, "method": {"name": "r²SCAN", "program": "dft", "known_error": "In our tests its isomer shifts missed 27 measured ones by 0.12 mm/s on average, and its splittings were typically a quarter off, and too large for tin(II)."}, "notes": ["The parameters are for atoms at rest. Velocities are for the γ ray of 23.87 keV. The splitting has the sign of eQVzz, for the excited level's tabulated quadrupole moment Q of −132 mb (Stone, IAEA, INDC(NDS)-0833, 2021).", "The isomer shift is against CaSnO₃ or SnO₂, from the density at the nucleus by a straight line that is fitted to the measured shifts of 27 sites. How well it ranks similar crystals hasn't been tested.", "Spin–orbit coupling is left out, which can move the gradients at and beside Ta, In and Sn. In our tests it moved some heavy elements' by next to nothing, and Bi's in Bi₂Se₃ by over half.", "The remaining notes are on the crystal's structure and ground state.", "r²SCAN puts grey tin, the reference for Sn, about 0.1 eV per atom too far below white tin, the metal (against the real difference in Mehl et al., arXiv:2010.07168). So a metal's formation energy can be about 0.1 eV too high for each Sn atom, as our fit to measured intermetallics also finds, with a wide scatter. That changes its energy above the hull only where elemental Sn is a competing phase."], "values": {"sites": {"Sn": {"isomer_shift_mm_per_s": 1.87, "quadrupole_splitting_mm_per_s": 1.83, "Vzz_1e21_V_per_m2": -22.0, "asymmetry": 0, "Vzz_axis": "along c"}}}, "structure": {"cell": {"a": 3.194, "c": 14.101}, "sites": [["Ta", "2g", 0, 0, 0.3357], ["Ta", "2h", "1/3", "2/3", 0.1693], ["In", "1a", 0, 0, 0], ["Sn", "1d", "1/3", "2/3", 0.5], ["C", "2i", "2/3", "1/3", 0.2521]], "relaxed_in": "r²SCAN", "starting_structure": "a calculated one from the Open Quantum Materials Database"}, "ground_state": {"method": "r²SCAN", "program": "dft", "energy_above_hull_meV_per_atom": 110, "magnetic_order": "none"}, "notes_on_the_results": {"notes": ["By Löwdin's projections, Sn's valence shell holds 1.36 s and 2.84 p electrons, of which the p orbital along the axis of Vzz holds 1.15 electrons, and the two across it 0.84 each on average. These counts move charge from anions to cations, so they compare only between sites with like neighbours, and to about 0.03 electron. In our tests such counts followed large changes of a gradient, but not always those of about 10%. In a few test crystals an s electron was worth about +3.6 mm/s of shift, and a p electron −0.4."]}, "run_times": {"this_property": ["r²SCAN single point with electric field gradients (8 atoms, 4,056 k-points): 16 s on 16 vCPUs (Intel Xeon).", "r²SCAN single point with electric field gradients (8 atoms, 2,000 k-points): 36 s on 4 vCPUs (Intel Xeon).", "r²SCAN single point (8 atoms, 1,024 k-points): 31 s on 4 vCPUs (Intel Xeon).", "Together these used 8.7 vCPU-minutes."]}}